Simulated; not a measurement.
{"formula": "RaBeCl4", "space_group": "Pnna", "property": "relaxed structure and formation energy", "method": {"name": "r²SCAN+rVV10", "program": "dft", "known_error": "On compounds with a large volume per atom in our tests, it missed measured formation enthalpies by 0.06 eV per atom and volumes by 1.7% on average."}, "notes": ["A learned potential took the relaxation's first steps, and DFT finished it. No distortion of lower symmetry was looked for, except any that an order of spins or orbitals brings, so the crystal may be unstable against one.", "The values with spin–orbit coupling rest on a further run, with no atom moved. All the others leave it out.", "The hull is built from a list of measured and predicted phases of these elements, in the same method. Most of those were relaxed by a learned potential and then loosely by DFT, which in a few left the potential's cell as it was.", "A label such as Cl1 counts that element's sites, in the structure's order.", "The formation energy is relative to bcc Ra, hcp Be and Cl₂ molecules.", "Nearly all the compounds of Ra from which the hull is built are copies of like elements' compounds, so a missing competing phase is likelier than usual.", "Radium has no stable isotope, so this crystal is radioactive.", "The gap of a halide in r²SCAN+rVV10 is typically 25 to 35% too narrow, by our tests."], "values": {"formation_energy_eV_per_atom": -2.346, "energy_above_hull_meV_per_atom": 0, "cohesive_energy_eV_per_atom": 4.15, "band_gap_eV": 6.16, "gap_is_direct": true, "least_direct_gap_eV": 6.16, "density_g_per_cm3": 3.82, "volume_Å3_per_atom": 27.29, "magnetic_order": "none", "formation_energy_with_spin_orbit_eV_per_atom": -2.343, "band_gap_with_spin_orbit_eV": 6.17, "least_direct_gap_with_spin_orbit_eV": 6.17, "dimensions_of_bonding": 3, "is_polar": false, "nearest_neighbours_Å": {"Be–Cl": 2.02, "Ra–Cl": 3.22}, "neighbours": {"Ra": "8 Cl (2 at 3.22, 4 at 3.23 and 2 at 3.24 Å) [RaCl₈ triangular dodecahedron]", "Be": "4 Cl (2 at 2.02 and 2 at 2.04 Å) [BeCl₄ tetrahedron]", "Cl1": "1 Be at 2.04 Å and 2 Ra at 3.23 and 3.24 Å", "Cl2": "1 Be at 2.02 Å and 2 Ra at 3.22 and 3.23 Å"}, "shortest_distances_of_other_pairs_Å": {"Ra–Be": 3.97}, "lowest_mixture_of_other_formulas": [{"formula": "BeCl2", "space_group": "I4_1/acd", "share_of_atoms": 0.5, "formation_energy_eV_per_atom": -1.707, "structure_is_from": "the Materials Project"}, {"formula": "RaCl2", "space_group": "Pnma", "share_of_atoms": 0.5, "formation_energy_eV_per_atom": -2.971, "structure_is_by_analogy": true}], "energy_above_that_mixture_meV_per_atom": -7}, "structure": {"cell": {"a": 6.996, "b": 9.974, "c": 9.387}, "sites": [["Ra", "4d", 0.1828, 0.25, 0.25], ["Be", "4c", 0.25, 0, 0.6854], ["Cl", "8e", 0.0192, 0.036, 0.8131], ["Cl", "8e", 0.187, 0.6629, 0.9344]], "relaxed_in": "r²SCAN+rVV10", "before_relaxation": {"source": "a guess, made by putting other elements into another crystal's structure, with its cell estimated from like compounds, by learned potentials and a fit to DFT's volumes", "space_group": "Pnna", "cell": {"a": 7.003, "b": 9.884, "c": 9.484}, "sites": [["Ra", "4d", 0.1862, 0.25, 0.25], ["Be", "4c", 0.25, 0, 0.693], ["Cl", "8e", 0.0215, 0.039, 0.8221], ["Cl", "8e", 0.184, 0.6617, 0.9297]]}}, "notes_on_the_results": {"notes": ["Through its 8 Cl, Ra shares edges with 2 Ra and 2 Be, and corners with 4 Ra and 4 Be. Through its 4 Cl, Be shares edges with 2 Ra, and corners with 4 Ra.", "Another structure of this formula, one built by analogy with a form of BaZnCl₄, in space group Pbcn, lies 1 meV per atom above the crystal, which counts as a tie, and has nearly the same volume.", "The relaxed crystal is itself among the listed phases, one built by analogy with a form of BaZnCl₄.", "No moments survive from a start with parallel spins.", "The band gap is direct, at Γ."]}, "run_times": {"relaxation_and_ground_state": ["The learned potential PET-MAD, first guess at the structure, which DFT may not use (24 atoms): 11 s on 4 vCPUs (Intel Xeon).", "r²SCAN+rVV10 single point, 2 runs (24 atoms): 20 s (72 k-points) and 41 s (16 k-points, spin-polarised) on 16 vCPUs (Intel Xeon).", "r²SCAN+rVV10 single point (24 atoms, 12 k-points): 43 s on 4 vCPUs (Intel Xeon).", "r²SCAN+rVV10 relaxation (24 atoms, 16 k-points, 6 steps): 68 s on 16 vCPUs (Intel Xeon).", "r²SCAN+rVV10 single point with band energies (24 atoms, 16 k-points, bands at 54 k-points): 43 s on 16 vCPUs (Intel Xeon).", "r²SCAN+rVV10 single point with band energies (24 atoms, 16 k-points, bands at 4 k-points): 2.6 min on 4 vCPUs (Intel Xeon).", "r²SCAN+rVV10+SOC single point with band energies (24 atoms, 12 k-points, bands at 12 k-points): 4.2 min on 16 vCPUs (Intel Xeon).", "Together these used 2.1 vCPU-hours."]}}